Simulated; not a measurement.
{"formula": "ScZrAu", "space_group": "Cmcm", "property": "magnetic ground state among collinear orders", "method": {"name": "r²SCAN", "program": "dft", "known_error": "On metals with no moment on V to Ni or in an f shell in our tests, it told rightly whether a magnet has a net moment or is an antiferromagnet in 4 of 7, gave moments to 7 of 18 that have no magnetic order, and made weak magnets' moments several times too large. Its competing phases and elements may have used any of our builds. Put on one zero, their energies agreed within 0.13 meV per atom in nine of ten, but about one magnetic run in fifty ended in another state."}, "notes": ["The moments are spins alone, and a site's is that within a sphere whose radius is about 0.4 of its atom's shortest bond.", "The values with spin–orbit coupling rest on a further run, with no atom moved and the spins started along c. All the others leave it out."], "caution": "Some of these results are doubtful; see the notes after them.", "values": {"magnetic_order": "antiferromagnetic", "kind_of_order_is_decided_in_this_method": false, "net_moment_μB_per_formula_unit": 0.0, "site_moments_μB": {"Zr": [0.22, -0.22]}, "with_spin_orbit": {"sizes_of_spin_moments_μB": {"Zr": 0.21}}, "without_it_on_the_same_k_points": {"sizes_of_spin_moments_μB": {"Zr": 0.21}}, "list_of_orders": [{"order": "the ground state's order (spins opposed in all of the Zr–Zr pairs at 7.61 Å)", "energy_meV_per_magnetic_atom": -2.7}, {"order": "parallel spins", "energy_meV_per_magnetic_atom": 0}, {"order": "no moments", "energy_meV_per_magnetic_atom": 10.7}]}, "structure": {"cell": {"a": 3.433, "b": 15.327, "c": 4.756}, "sites": [["Sc", "4c", 0, 0.0783, 0.25], ["Zr", "4c", 0, 0.7641, 0.25], ["Au", "4c", 0, 0.414, 0.25]], "relaxed_in": "r²SCAN", "starting_structure": "a calculated one from the Alexandria database"}, "ground_state": {"method": "r²SCAN", "program": "dft", "energy_above_hull_meV_per_atom": 97}, "notes_on_the_results": {"notes": ["By their coarse meshes of k-points, the list's energies can be several meV off.", "The magnetic order is undecided, since the lowest states are too close to rank with confidence. The values are for one of them. Spins are parallel out to 7.35 Å, and opposed in all of the Zr–Zr pairs at 7.61 Å and in all at 7.85 Å. The spins form alternating (010) layers, 7.7 Å apart. DFT often gives a metal weak moments that the real one lacks, so this one's may not be real.", "This is the lowest state found from nine collinear starts. The list's distances and energies, per Zr, are from rougher runs with fewer k-points, on the structure relaxed from parallel spins. With the full k-points, and relaxed only where that promised a gain, this state lies 2.1 meV per Zr below parallel spins. Relaxing this order promised next to no gain, so its structure is the one to which the parallel start relaxed."]}}